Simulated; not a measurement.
{"formula": "CaCoC", "space_group": "P-1", "property": "orbital make-up of the electronic states", "method": {"name": "r²SCAN, with Löwdin's projections of the states", "program": "our DFT code", "known_error": "In our tests on 61 crystals, our DFT code and VASP agreed within 0.05 eV on a centre and 1 point on a share nine times in ten, but another choice of orbitals often changes a share by 10 to 60% of itself, and typically moves a centre by 0.1 eV, or by 0.3 for an early metal's d and 0.7 for a metal's p."}, "notes": ["Our DFT code projects the states on free atoms' orbitals, made orthogonal by Löwdin's method, and our own script averages over energy, so counts and shares are approximate.", "A shell's centre is the mean energy of the middle 80% of its filled states, over all its element's atoms, and its marks are the means around their 10% and 90% points. Its count includes its share of the bonds, so a formally empty shell has one too.", "Energies are from the Fermi level, and states are counted down to −12 eV, or −17 for C 2p. A shell may have gaps between its marks, so its centre is a mean and needn't be a level. Weight in a distant band can pull a mark far out, and the centre too.", "Densities of states are of both spins, and are converged to about 5%, except beside narrow peaks and in dips. Those at the Fermi level are averaged over about 0.1 eV, so beside a steep edge they take in its tail.", "The rest of the states lies in shells that aren't named, such as most elements' outer s, or in no orbital, as between the atoms. Most metals' empty p shells aren't projected on, so their neighbours' counts and shares take in part of that weight.", "The empty d shell of Ca is projected on for the shares, and not for the counts.", "The d shell of Ca is wide enough to take in part of the neighbours' states, so its weight at the Fermi level can be too high.", "The remaining notes are on the crystal's structure and ground state.", "r²SCAN puts the magnetic metals Cr, Fe and Co too low in energy beside many of their compounds, so one that has been made can seem unstable, most of all where that element is among its competing phases."], "caution": "The crystal's structure or ground state is in some doubt; see the notes after the results.", "values": {"filled_shells": {"Co 3d": {"electrons_per_atom": 7.8, "centre_eV": -2.67, "lower_mark_eV": -5.2, "upper_mark_eV": -1.3}, "C 2p": {"electrons_per_atom": 3.6, "centre_eV": -4.38, "lower_mark_eV": -6.0, "upper_mark_eV": -2.2}}, "states_at_the_fermi_level_per_eV_per_atom": 0.53, "mean_states_per_eV_per_atom_in_ranges_from_the_fermi_level": {"−1.5 to 0 eV": 0.36, "−0.3 to 0 eV": 0.37, "0 to 0.3 eV": 0.58, "0 to 1.5 eV": 0.74}, "shares_at_the_fermi_level_percent": {"Co 3d": 52, "C 2p": 22, "Ca 3d": 18, "the rest": 8}, "states_at_the_fermi_level_per_eV_per_atom_of_its_element": {"Ca 3d": 0.28, "Co 3d": 0.84, "C 2p": 0.35}}, "structure": {"cell": {"a": 3.583, "b": 4.986, "c": 5.617, "alpha": 70.5, "beta": 80.37, "gamma": 89.53}, "sites": [["Ca", "2i", 0.2189, 0.3218, 0.3133], ["Co", "2i", 0.2861, 0.103, 0.8605], ["C", "2i", 0.1968, 0.8552, 0.2053]], "relaxed_in": "r²SCAN", "starting_structure": "a calculated one from the Open Quantum Materials Database"}, "ground_state": {"method": "r²SCAN", "program": "our DFT code", "energy_above_hull_meV_per_atom": 94, "magnetic_order": "ferromagnetic", "kind_of_order_is_decided_in_this_method": false}, "notes_on_the_results": {"notes": ["Within 1.5 eV of the Fermi level the density of states, per eV and atom and averaged over about 0.1 eV, is highest (1.16) at the lower end of that range. Within 1.5 eV of the Fermi level it is lowest (0.13) at −0.50 eV.", "The remaining notes are on the crystal's structure and ground state.", "Another structure of this formula, one from OQMD in space group P2_1/c, lies 60 meV per atom below the crystal.", "The magnetic order is undecided, since the lowest states are too close to rank with confidence. DFT often gives a metal weak moments that the real one lacks, so this one's may not be real."]}, "run_times": {"this_property": ["Our DFT code, r²SCAN single point with density of states, 2 runs (6 atoms, 560 k-points, 3,458-point k-mesh for the density of states, spin-polarised): 2.4 to 2.8 min each on 16 vCPUs (Intel Xeon).", "Of these, the runs added for the analysis of the shells (methods run: r²SCAN) used 39 vCPU-minutes.", "Of these, the runs added for the analysis of the Fermi level (methods run: r²SCAN) used 45 vCPU-minutes.", "A calculation may also rest on runs that weren't added for it."]}}